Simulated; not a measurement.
{"formula": "Mn3AlTe6", "space_group": "Pm", "property": "band gap", "method": {"name": "HSE06, without phonons or spin–orbit coupling", "program": "dft", "known_error": "In our tests HSE06 and r²SCAN disagreed on which magnets are half-metals, as on Co₂MnSi and Co₂FeSi, and we have no test of one spin's gap against measurement."}, "notes": ["HSE06 exaggerates a metal's splitting of the spins, and can make a half-metal of one that really has no such gap, or no moments.", "The calculation keeps the crystal's symmetry, so it could miss a gap that needs orbitals or charges to order, or atoms to pair.", "The remaining notes are on the crystal's structure and ground state.", "r²SCAN+rVV10 can give a metal moments that are too large, or that the real one lacks, and can choose the wrong order."], "structure": {"cell": {"a": 6.976, "b": 4.054, "c": 10.245, "beta": 102.99}, "sites": [["Mn", "1a", 0, 0, 0], ["Mn", "1a", 0.1139, 0, 0.3365], ["Mn", "1b", 0.5028, 0.5, 1.0087], ["Al", "1b", 0.036, 0.5, 0.5886], ["Te", "1a", 0.3818, 0, 0.1575], ["Te", "1a", 0.6173, 0, 0.8627], ["Te", "1a", 0.8152, 0, 0.4872], ["Te", "1b", 0.1207, 0.5, 0.8497], ["Te", "1b", 0.3375, 0.5, 0.4799], ["Te", "1b", 0.8895, 0.5, 0.1672]], "relaxed_in": "r²SCAN+rVV10", "starting_structure": "a calculated one from the Open Quantum Materials Database"}, "values": {"band_gap_eV": 0.0, "gap_of_one_spin_eV": 1.52}, "ground_state": {"method": "r²SCAN+rVV10", "program": "dft", "energy_above_hull_meV_per_atom": 34, "band_gap_eV": 0.0, "band_gap_with_spin_orbit_eV": 0.0, "magnetic_order": "ferromagnetic"}, "notes_on_the_results": {"notes": ["It is a half-metal in HSE06: the minority spin has a gap of 1.52 eV, with the Fermi level about 0.3 eV above the gap's lower edge.", "In r²SCAN+rVV10 it is a half-metal too."]}, "run_times": {"this_property": ["HSE06 single point with band energies (10 atoms, 70 k-points, bands at 11 k-points, spin-polarised): 1.8 min on 16 vCPUs (AMD EPYC).", "HSE06 single point with band energies (10 atoms, 70 k-points, bands at 11 k-points, spin-polarised): 69 s on 32 vCPUs (AMD EPYC).", "PBEsol+U single point, 2 runs (10 atoms, 12 k-points, spin-polarised): 9 to 12 s each on 4 vCPUs (AMD EPYC).", "PBEsol+U search for the lowest filling of the orbitals (10 atoms, 12 k-points, spin-polarised, light settings): 16 s on 4 vCPUs (AMD EPYC).", "Together these used 68 vCPU-minutes."]}}